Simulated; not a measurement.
{"material": "Pnma YScO₃(001) on Im-3m Fe(110)", "what": "A dielectric film's permittivity, and the inverse capacitance of its ideal interface, calculated in r²SCAN+rVV10", "check_against_measurements": "The interface capacitance from this method failed its check against measurements, so it is only an ideal, abrupt interface's and shouldn't be taken for a real device's. On six measured capacitors it did worse than guessing, being about 60 m²/F too low for two of amorphous Al₂O₃, for which sapphire stood in, and from 7 too low to 9 too high for the others. The permittivities were far better than guessing, but also missed the bars that were set beforehand: the static one through a few crystals with soft modes, and the electronic one narrowly.", "cell": {"method": "Both lattices are from r²SCAN+rVV10 in VASP, and the electrode is strained to fit the film. This is the pair's smallest fit, whose faces needn't be those that would grow. The learned potential PET-MAD, with D3's dispersion, relaxed 32 placings and chose the endings and how the two lie. The potential has no spin, so it held the electrode rigid, with stand-ins for any Fe or Co. r²SCAN+rVV10 in our DFT code then relaxed the stack to 0.01 eV/Å, within any symmetry that it nearly had, and with the electrode's last 3 Å held where that potential left it. In DFT the electrode started as a ferromagnet. It wasn't searched for unstable modes, and nothing tests whether the two would react.", "film": {"bulk_lattice_lengths_A": [5.715, 7.888, 5.417], "atoms": 90, "thickness_between_outer_atoms_A": 23.6, "plane_at_the_interface_before_relaxing": "3 O"}, "electrode": {"bulk_lattice_lengths_A": [2.855, 2.855, 2.855], "atoms": 40, "thickness_between_outer_atoms_A": 8.2, "plane_at_the_interface_before_relaxing": "8 Fe", "strain_in_the_plane": "+0.1% and −2.3%"}, "shortest_distance_across": "2.04 Å, from the electrode's Fe to the film's O"}, "definitions": "The permittivity is along the film's normal. For a film of thickness t, 1/C per area is t/(ε ε₀) plus this one interface's inverse capacitance, and a capacitor's other interface adds its own. t counts from where the film would begin if all its atoms had the density of its middle, and each Å by which that plane is moved into the film adds 11.29/ε m²/F. A negative value only means that the film acts thinner than t. The added oxide thickness is the same quantity in Å of SiO₂. The electrode's imperfect screening is included. A small part of that, the Fermi level's rise within its bands, was worked out from its levels outside the program. Here t counts from 1.22 Å above the electrode's highest atom. Our DFT code's own output counts t from the input's dielectric_boundary, midway between the two sides, and lacks that small part, so it prints another value.", "with_relaxed_ions": {"method": "r²SCAN+rVV10, on 5×4 k-points with 0.15 eV of Gaussian smearing. A charged sheet over the film draws in 3×10¹² electrons per cm², and the values come from a straight line through the potential's change in the film. The ions relax in its field, at 0 K, with the film free along its normal and in shear but clamped in its plane. Constant forces cancel those that the first relaxation left.", "program": "Our DFT code (PAW, 500 eV)", "known_error": "The permittivity was a median of 4% from measurements at room temperature, on 39 crystals, but four of the five measured above 30 came out 18 to 110% too high. The inverse capacitance failed its check, and in trials on about 40 stacks a thicker film, a tighter relaxation or an electrode's finer k-mesh moved it by up to 0.8 m²/F, but for one that then fell into another structure.", "warnings": ["Some of these results are doubtful; see the notes after them."], "moment_of_the_cell_bohr_magnetons": 107.1, "errors_from_the_lines_bend_and_any_leak_alone": {"permittivity": 2.0, "inverse_capacitance_m2_per_F": 0.4}, "static_permittivity": 23.9, "inverse_interface_capacitance_m2_per_F": -0.3, "added_oxide_thickness_A": -0.1, "notes_on_the_results": {"warnings": ["The gate stack's results may be inaccurate because the permittivity varies by 6.4% near the middle of the film. Use a thicker film of one material."]}}, "with_frozen_ions": {"method": "r²SCAN+rVV10, on 5×4 k-points with 0.15 eV of Gaussian smearing. A charged sheet over the film draws in 3×10¹² electrons per cm², and the values come from a straight line through the potential's change in the film. The ions are frozen.", "program": "Our DFT code (PAW, 500 eV)", "known_error": "The permittivity was 5% too high on average, against 36 measured crystals. This inverse capacitance wasn't compared with measurements. A k-mesh twice as fine moved it by up to 0.3 m²/F on ten electrodes. VASP repeated it within 0.5 on five of the six stacks that had a value in both codes.", "moment_of_the_cell_bohr_magnetons": 107.1, "errors_from_the_lines_bend_and_any_leak_alone": {"permittivity": 0.003, "inverse_capacitance_m2_per_F": 0.03}, "electronic_permittivity": 4.44, "inverse_interface_capacitance_m2_per_F": -1.3, "added_oxide_thickness_A": -0.5}, "bulk_crystal": {"method": "The dielectric response of the film's bulk crystal in r²SCAN+rVV10, along the film's normal, at 0 K and in a fixed cell", "program": "our DFT code", "known_error": "Against measurements, the electronic value was 5% too high on average (41 crystals). The static one was a median of 5% off (43), but up to 60% too high where a mode is soft, and over three times too high in rutile.", "warnings": ["Some of these results are doubtful; see the notes after them."], "pressure_at_this_lattice_GPa": -0.9, "static_permittivity": 23.9, "electronic_permittivity": 4.44, "notes_on_the_results": {"warnings": ["The static dielectric tensor may be off by 0.1% because a polar mode is soft. Rerun with .accuracy('high') and without any SCF tolerance, then compare the two tensors."]}}, "structure": {"about": "As relaxed above. The first 90 atoms are the film's.", "cell_in_the_plane_A": [[5.715, 0.0], [0.0, 7.888]], "symbols": "O O O Y Sc Sc Y O O O O O O Y Sc Sc Y O O O O O O Y Sc Sc Y O O O O O O Y Sc Sc Y O O O O O O Y Sc Sc Y O O O O O O Y Sc Sc Y O O O O O O Y Sc Sc Y O O O O O O Y Sc Sc Y O O O O O O Y Sc Sc Y O O O Fe Fe Fe Fe Fe Fe Fe Fe Fe Fe Fe Fe Fe Fe Fe Fe Fe Fe Fe Fe Fe Fe Fe Fe Fe Fe Fe Fe Fe Fe Fe Fe Fe Fe Fe Fe Fe Fe Fe Fe", "positions_A": "1.73 3.79 39.16; 1.73 0.22 39.16; -0.02 5.95 38.88; 2.74 2.01 38.44; -0.13 7.88 38.37; -0.13 4.02 38.37; 2.25 5.95 38.41; 5.00 2.01 38.12; 3.72 4.52 37.32; 3.72 7.38 37.32; 0.73 4.40 36.61; 0.73 7.50 36.61; 2.19 2.01 36.37; 5.00 5.95 35.84; 2.55 7.91 35.68; 2.55 4.00 35.68; 0.05 2.01 35.56; 2.84 5.95 34.98; 4.26 3.41 34.64; 4.26 0.60 34.64; 1.41 3.43 34.02; 1.41 0.59 34.02; -0.02 5.95 33.69; 2.89 2.01 33.08; -0.34 0.03 32.99; -0.34 3.98 32.99; 2.15 5.95 32.86; 5.06 2.01 32.28; 3.63 4.51 31.96; 3.63 7.39 31.96; 0.77 4.51 31.32; 0.77 7.39 31.31; 2.20 2.01 30.97; 5.01 5.95 30.39; 2.52 0.04 30.28; 2.52 3.98 30.28; 0.03 2.01 30.18; 2.85 5.95 29.59; 4.28 3.45 29.26; 4.28 0.56 29.26; 1.42 3.45 28.61; 1.42 0.56 28.60; -0.01 5.95 28.28; 2.89 2.01 27.69; -0.33 0.03 27.58; -0.33 3.98 27.58; 2.16 5.95 27.48; 5.06 2.01 26.89; 3.63 4.51 26.56; 3.63 7.39 26.55; 0.77 4.51 25.91; 0.77 7.40 25.90; 2.20 2.00 25.58; 5.02 5.95 24.99; 2.52 0.03 24.88; 2.52 3.98 24.88; 0.03 2.00 24.78; 2.85 5.95 24.18; 4.28 3.44 23.86; 4.27 0.57 23.85; 1.41 3.43 23.22; 1.43 0.55 23.19; -0.01 5.96 22.88; 2.89 2.00 22.29; -0.34 0.04 22.17; -0.33 3.98 22.19; 2.16 5.97 22.08; 5.06 2.01 21.47; 3.62 4.50 21.19; 3.62 7.42 21.14; 0.78 4.54 20.55; 0.75 7.41 20.48; 2.19 2.00 20.17; 5.03 5.93 19.57; 2.51 7.93 19.47; 2.51 3.98 19.53; 0.01 1.99 19.34; 2.86 5.95 18.85; 4.26 3.47 18.47; 4.23 0.58 18.36; 1.32 3.46 17.87; 1.37 0.56 17.78; 0.01 5.94 17.45; 2.84 2.09 16.95; -0.35 7.91 16.71; 5.32 4.01 16.73; 2.23 5.88 16.74; 4.94 2.00 15.98; 3.39 4.21 15.96; 3.73 7.22 15.60; 0.96 5.23 6.00; 2.39 5.23 8.04; 0.96 5.23 10.07; 2.40 5.23 12.10; 0.90 5.24 14.05; 0.96 1.29 6.00; 2.39 1.29 8.04; 0.97 1.29 10.08; 2.40 1.30 12.13; 1.00 1.27 14.19; 2.39 7.20 6.00; 3.82 7.20 8.04; 2.39 7.21 10.07; 3.81 7.21 12.08; 2.35 7.21 14.10; 3.82 5.23 6.00; 5.25 5.23 8.04; 3.82 5.23 10.07; 5.24 5.23 12.08; 3.88 5.20 14.18; 2.39 3.26 6.00; 3.82 3.26 8.04; 2.39 3.26 10.08; 3.81 3.26 12.13; 2.36 3.33 14.22; 3.82 1.29 6.00; 5.25 1.29 8.04; 3.82 1.29 10.08; 5.25 1.29 12.13; 3.81 1.29 14.19; 5.25 7.20 6.00; 0.96 7.20 8.04; 5.25 7.21 10.07; 0.97 7.21 12.08; 5.27 7.18 14.05; 5.25 3.26 6.00; 0.96 3.26 8.04; 5.25 3.26 10.08; 0.97 3.26 12.10; 5.32 3.21 14.11"}, "run_times": ["structure search with the learned potential PET-MAD and D3 (130 atoms): 187 s on 16 vCPUs (AMD EPYC).", "r²SCAN+rVV10 relaxation of the stack in our DFT code (130 atoms): 2,632 s on 32 vCPUs (AMD EPYC).", "r²SCAN+rVV10 gating of the stack with frozen ions in our DFT code (130 atoms): 1,212 s on 60 vCPUs (Intel Xeon).", "r²SCAN+rVV10 gating of the stack with relaxed ions in our DFT code (130 atoms): 6,236 s on 60 vCPUs (Intel Xeon).", "r²SCAN+rVV10 dielectric response of the bulk crystal in our DFT code (20 atoms): 73 s on 16 vCPUs (AMD EPYC)."]}